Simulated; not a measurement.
{"subject": "Segregation of H as an interstitial to the Σ3 (112)[1-10] symmetric tilt boundary of Al3Sc (L12)", "series": ["Guests as interstitials at the Σ3 (112)[1-10] symmetric tilt boundary of Al3Sc (L12), in which the guest changes", "H as an interstitial at the grain boundaries of Al3Sc (L12), in which the boundary changes"], "method": "Plane-wave PAW r²SCAN, at a cutoff of 510 eV, with no spin–orbit coupling, zero-point energy or entropy. The periodic cell has 240 sites and one guest for every 1.64 nm² of the boundary, 13.6 Å from its images. Its size is fixed, and its second boundary, whose atoms are held, is 12.8 Å away. The learned potential PET-MAD proposed forms at the boundary from 66 starts. r²SCAN relaxed 13 of those forms, mostly the likeliest to be lowest. The perfect crystal, in a cell of 108 sites, was searched likewise. Throughout, the perfect crystal included, the guest is an added atom. It may prefer another sort of site, which isn't compared here. A guest beside a vacancy wasn't tried, and a large one may lie lower there. Relaxations ran to 0.015 eV/Å, looser than the program's default, on 2 k-points with a Gaussian smearing of 0.25 eV. Each energy is a single point on 15 k-points, at a smearing of 0.15 eV, with a search for lower electronic states, extrapolated to no smearing. In those the program solves a few k-points and interpolates to the rest, which isn't its default, and the search's trials take a coarser mesh. The other cells' meshes are about as dense. The other methods are such single points on r²SCAN's lowest structures, scaled to their own volume of Al3Sc: PBEsol (480 eV, lengths × 0.9961) and RPBE (480 eV, lengths × 1.0128). Neighbours are an element's atoms up to 1.25 times as far as its nearest. A Bader charge is left out where the program warned that the basins are ill-defined. A segregation energy is a form's energy less that of the guest's lowest form in the perfect crystal, so a negative one means that the boundary binds it. Whether the guest would dissolve or precipitate isn't tested.", "known_errors": "In our tests on 6 cases in conducting compounds, twice the area moved the lowest segregation energy by 0.03 eV on average (3% of the mean size, and at most 0.05 eV), and the change in the work of separation by 0.02 eV on average (2% of the mean size, and at most 0.03 eV). Harder searches on other potentials found a form over 0.05 eV lower, in the bulk or at the boundary, in 1 of 20 random cases, and on the faces in 1 of 20. The wider cells were of NiAl, RuAl and TiN, the searches were in those, ZrN and TaN, and neither had a silicide or an antisite. An added guest in a conducting compound has many forms. ", "lab_check": "Too few measurements could be compared to pass or fail our segregation energies in conducting compounds. Against the only one, a loosely measured free energy in NiAl, r²SCAN bound the guest too strongly, by 438% of the measured size.", "clean_boundary": {"method": "r²SCAN", "crystal": "L12", "sigma": 3, "disorientation_deg": 60.0, "energy_J_m2": 0.94, "excess_volume_A": 0.29, "roomiest_hole_radius_A": 2.17, "roomiest_hole_radius_in_the_bulk_A": 2.04, "repeat_in_coincidence_cells": 2, "found_by": "A search of 9,263 trials on interatomic potentials, ranked by the learned PET-MAD, varied the grains' slide, the boundary's number of atoms and its repeat, at the crystal's composition. r²SCAN relaxed the lowest candidates, and this is the lowest of those that ended soundly, or the simplest that ties with it. Another form lies within 3% of its energy."}, "in_the_perfect_crystal": [{"form": "interstitial", "r²SCAN": {"nearest_site_of_the_clean_cell_A": 1.67, "guest_to_neighbours_A": {"Al": [1.81, 1.82], "Sc": [2.07, 2.07]}, "guest_Voronoi_volume_A3": 9.4, "largest_move_of_the_host_A": 0.14, "guest_Bader_charge_e": -1.11}}, {"form": "interstitial", "r²SCAN": {"nearest_site_of_the_clean_cell_A": 1.71, "guest_to_neighbours_A": {"Al": [1.84, 1.84, 1.85], "Sc": [1.92]}, "guest_Voronoi_volume_A3": 10.1, "largest_move_of_the_host_A": 0.13, "guest_Bader_charge_e": -1.16, "above_the_lowest_eV": 0.0}}], "at_the_boundary": [{"form": "interstitial, 0.3 Å from the plane", "such_places_per_nm2": 2.44, "r²SCAN": {"nearest_site_of_the_clean_cell_A": 1.8, "guest_to_neighbours_A": {"Al": [1.85], "Sc": [1.94, 1.97]}, "guest_Voronoi_volume_A3": 11.1, "largest_move_of_the_host_A": 0.16, "guest_Bader_charge_e": -0.89, "segregation_energy_eV": -0.74}}, {"form": "interstitial, 0.7 Å from the plane", "such_places_per_nm2": 2.44, "r²SCAN": {"nearest_site_of_the_clean_cell_A": 1.86, "guest_to_neighbours_A": {"Sc": [1.93, 1.99], "Al": [1.93, 2.0]}, "guest_Voronoi_volume_A3": 11.2, "largest_move_of_the_host_A": 0.16, "guest_Bader_charge_e": -0.96, "segregation_energy_eV": -0.73}}, {"form": "interstitial, 1.3 Å from the plane", "such_places_per_nm2": 2.44, "r²SCAN": {"nearest_site_of_the_clean_cell_A": 1.77, "guest_to_neighbours_A": {"Al": [1.84], "Sc": [1.96, 2.05, 2.29]}, "guest_Voronoi_volume_A3": 10.9, "largest_move_of_the_host_A": 0.13, "guest_Bader_charge_e": -0.91, "segregation_energy_eV": -0.72}}, {"form": "interstitial, 0.8 Å from the plane", "such_places_per_nm2": 2.44, "r²SCAN": {"nearest_site_of_the_clean_cell_A": 1.83, "guest_to_neighbours_A": {"Al": [1.95, 1.98], "Sc": [2.05, 2.1]}, "guest_Voronoi_volume_A3": 11.6, "largest_move_of_the_host_A": 0.16, "guest_Bader_charge_e": -0.91, "segregation_energy_eV": -0.64}}, {"form": "interstitial, 1.1 Å from the plane", "such_places_per_nm2": 1.22, "r²SCAN": {"nearest_site_of_the_clean_cell_A": 1.6, "guest_to_neighbours_A": {"Al": [1.85, 1.85], "Sc": [2.13, 2.17]}, "guest_Voronoi_volume_A3": 11.2, "largest_move_of_the_host_A": 0.26, "guest_Bader_charge_e": -0.93, "segregation_energy_eV": -0.64}}, {"form": "interstitial, 1.6 Å from the plane", "such_places_per_nm2": 2.44, "r²SCAN": {"nearest_site_of_the_clean_cell_A": 1.83, "guest_to_neighbours_A": {"Al": [1.93, 1.96], "Sc": [1.96, 2.03]}, "guest_Voronoi_volume_A3": 11.3, "largest_move_of_the_host_A": 0.14, "guest_Bader_charge_e": -0.97, "segregation_energy_eV": -0.62}}], "lowest_form": {"segregation_energy_eV": {"r²SCAN": -0.74, "PBEsol": -0.69, "RPBE": -0.68}, "agreement": "The methods agree on the sign. In r²SCAN, PBEsol and RPBE the boundary binds the guest. They span 0.06 eV, or 8% of the largest."}, "cohesion": {"method": "The cell is parted at the weakest cut that was found for the clean boundary (others may be as weak) by 13 Å of vacuum, with a dipole correction, and relaxed. The change in the work of separation is the guest's energy on the faces less that in its lowest form at the boundary (Rice and Wang's measure), so a positive one strengthens it and a negative one embrittles it. This is ideal brittle parting, with no plasticity, and it matters only as far as the guest gathers there. r²SCAN relaxed 3 of the potential's forms on the faces.", "lab_check": "Too few measurements could be compared to pass or fail our changes to cohesion in conducting compounds. r²SCAN had the right sign for 0 of 2 guests that mechanical tests find to strengthen NiAl's boundaries, or for 2 of 2 with the guest left where the cut finds it. No other compound was checked.", "doubts": ["Some of these results are doubtful; see the notes after them."], "with_the_guest_in_its_lowest_form_on_or_just_under_either_face": {"form": "added, 0.1 Å beneath the outermost plane of a face that ends in Al", "r²SCAN": {"guest_to_neighbours_A": {"Al": [1.84], "Sc": [2.03, 2.03]}, "largest_move_of_the_host_A": 0.14, "change_in_work_function_eV": -0.02, "segregation_energy_eV": -1.5}, "change_in_work_of_separation_eV_per_guest": {"r²SCAN": -0.76, "PBEsol": -0.66, "RPBE": -0.72}, "at_this_coverage": {"r²SCAN": {"J_m2": -0.07, "percent_of_the_clean_work": -3.1}}, "agreement": "The methods agree on the sign. In r²SCAN, PBEsol and RPBE it lowers the work of separation of the boundary. They span 0.10 eV, or 13% of the largest."}, "with_the_guest_left_where_that_cut_finds_it": "the same form", "notes_on_the_results": {"doubts": ["In r²SCAN, on the faces, the cell without the guest is magnetic, which may be an artefact."]}}, "structure": {"about": "The lowest form at the boundary, relaxed in r²SCAN, in Å, from the guest outwards. The boundary is normal to z.", "cell": [[11.559, 7.078, 0.0], [-11.559, 7.078, 0.0], [0.0, 0.0, 25.61]], "atoms": "H 0.00 0.00 0.00; Al -0.30 -1.65 0.79; Sc 1.21 0.86 1.25; Sc -1.74 0.82 0.41; Al -0.34 0.69 -2.24; Sc 1.10 -1.70 -1.61; Al -1.78 -1.67 -1.54; Al -0.20 3.04 -0.57; Al 2.64 -1.53 0.70; Al 2.59 0.67 -2.03; Al 1.14 -1.49 3.09; Al -3.24 -1.61 0.75; Al -0.37 3.13 2.16; Al -0.34 0.86 3.76; Sc -1.77 -1.54 3.14; Al -3.28 0.70 -2.11; Al 2.58 2.98 -0.55; Al -0.20 -4.04 -0.56; Al 4.03 0.96 1.22; Al -0.34 -1.75 -4.00; Al 1.14 2.96 -3.09; Al -0.38 -3.97 2.18; Al -3.33 3.04 -0.56; Sc -1.77 2.99 -3.07; Al 4.01 -1.74 -1.58; Al 2.58 0.88 3.83; Al 2.62 3.23 2.20; Al 2.59 -4.08 -0.55; Sc 1.13 0.62 -4.74; Al -3.15 3.13 2.15; Sc -4.72 0.87 1.18; Al -3.19 0.86 3.75; Al 2.56 -1.77 -3.99; Al -1.77 0.63 -4.74; Al 2.61 -3.86 2.20; Sc -4.66 -1.72 -1.62; Al 1.14 -4.11 -3.08; Al -3.33 -4.04 -0.56; Sc 4.03 -1.48 3.12; Al -3.20 -1.75 -3.99; Sc -1.77 -4.10 -3.07; Al -3.15 -3.94 2.16; Al -0.28 5.46 0.75; Al 5.41 -1.53 0.69; Sc 1.12 5.36 -1.62; Al -4.66 -1.49 3.08; Sc 1.12 3.19 4.69; Al -0.32 -1.54 5.57; Al 5.43 0.67 -1.99; Sc 4.01 2.96 -3.13; Al -1.76 5.43 -1.52; Al -1.76 3.18 4.69; Sc 1.12 -3.88 4.69; Al 4.01 0.60 -4.72; Al 5.44 2.99 -0.55; Al 2.57 -1.53 5.57; Al -4.67 2.96 -3.09; Al -1.76 -3.90 4.70; Al -0.33 2.98 -5.61; Al -6.16 -1.53 0.69; Sc 1.19 -6.21 1.19; Al -6.13 0.67 -1.99; Al 1.12 0.83 6.33; Al 1.14 5.59 3.08; Sc 4.01 -4.12 -3.14; Sc -1.76 5.54 3.11; Al -3.21 -1.54 5.57; Sc -1.76 0.83 6.31; Sc -4.67 0.62 -4.72; Al -0.33 5.33 -3.99; Al 5.43 3.22 2.20; Al -0.27 -6.38 -2.10; Al 5.47 0.89 3.81; Al 1.11 -1.74 -6.49; Al -6.12 2.99 -0.56; Al 2.56 2.96 -5.62; Al -4.67 -4.12 -3.09; Al -0.33 -4.10 -5.60; Sc -1.77 -1.74 -6.50; Al 4.02 3.20 4.69; Al 5.46 -1.77 -4.00; Sc 6.85 0.87 1.20; Al -3.21 2.98 -5.61; Al 2.56 5.30 -4.00; Al -6.10 0.89 3.80; Al -6.13 3.22 2.19; Al -0.34 -6.22 3.75; Al -0.32 0.63 -7.26; Al 4.02 -3.88 4.69; Sc 6.91 -1.72 -1.62; Sc -4.64 3.20 4.69; Al 2.56 -4.12 -5.61; Al -6.10 -1.77 -4.00; Sc 4.02 0.85 6.34; Al -3.21 -4.10 -5.60; Sc -4.64 -3.88 4.70; Al -7.54 0.97 1.19; Al 6.90 -1.49 3.08; Al 2.57 0.62 -7.25; Sc 4.01 -1.75 -6.47; Al -0.32 5.54 5.56; Al -0.32 3.20 7.21; Al -4.65 0.83 6.32; Al -7.55 -1.75 -1.58; Al 5.47 -1.53 5.57; Al -3.22 0.63 -7.26; Al -4.65 -1.74 -6.49; Al -0.32 -3.88 7.21; Al 2.56 3.21 7.20; Sc -7.54 -1.47 3.11; Sc 1.13 -1.52 8.10; Al 5.46 2.96 -5.61; Sc 6.90 0.62 -4.71; Al -6.10 -1.53 5.57; Al -1.76 -1.53 8.09; Al 1.12 5.34 -6.48; Al 8.31 -1.62 0.75; Al -3.20 3.20 7.20; Al 2.56 -3.87 7.20; Al 8.30 0.70 -2.10; Sc -1.77 5.34 -6.50; Sc 1.12 2.97 -8.12; Al -3.20 -3.88 7.21; Al -6.10 2.96 -5.61; Al -1.77 2.99 -8.12; Al -0.33 0.84 8.81; Al -7.55 0.60 -4.72; Al 1.12 -6.25 6.32; Al -8.93 -1.54 0.69; Al 5.46 0.62 -7.24; Al 4.02 -1.50 8.09; Sc 1.12 -4.11 -8.11; Al -8.97 0.67 -1.98; Al 2.57 0.87 8.81; Al 8.38 0.86 3.75; Al -0.34 -1.77 -9.06; Al -1.77 -4.09 -8.12; Al 6.92 0.83 6.33; Al -3.20 0.84 8.81; Al 8.36 -1.75 -3.99; Sc -4.66 -1.52 8.10; Al -6.10 0.62 -7.25; Al 4.01 2.97 -8.12; Al 2.57 -1.79 -9.00; Al 5.47 3.21 7.20; Al 6.91 -1.74 -6.48; Al -0.32 -6.45 -7.25; Al -3.19 -1.77 -9.07; Al -8.99 0.88 3.81; Al 1.14 0.58 -9.73; Sc -4.65 2.97 -8.11; Sc 9.80 0.84 0.45; Sc -1.77 0.62 -9.69; Sc -7.54 0.85 6.33; Sc 1.13 5.56 8.10; Al 4.01 -4.11 -8.12; Al -6.09 3.21 7.20; Al -1.76 5.55 8.08; Sc -7.55 -1.75 -6.47; Al 8.35 -1.54 5.56; Sc -4.65 -4.10 -8.11; Al 1.14 3.21 9.72; Sc -1.76 3.18 9.74; Al 5.47 0.87 8.81; Sc 4.01 0.57 -9.69; Al -0.34 5.31 -9.06; Al 1.14 -3.87 9.72; Sc -1.76 -3.89 9.74; Al 5.46 -1.79 -9.00; Al -8.99 -1.53 5.56; Al -6.09 0.87 8.81; Sc 6.90 -1.52 8.10; Al 2.57 5.29 -9.00; Al -0.33 -6.23 8.81; Al -4.67 0.58 -9.73; Al -0.27 -1.61 10.71; Al 9.79 0.62 -4.72; Sc 4.01 3.22 9.67; Al -6.10 -1.79 -9.00; Al 8.35 0.63 -7.25; Al -0.38 3.03 -10.65; Sc 4.02 -3.86 9.67; Al -7.54 -1.50 8.09; Al 2.59 -1.58 10.82; Al -4.67 3.21 9.72; Sc 1.12 0.81 11.18; Al -3.26 -1.61 10.71; Al 2.61 2.95 -10.61; Al -0.38 -4.05 -10.65; Al -1.77 0.74 11.28; Al -4.67 -3.87 9.72; Sc -10.43 0.62 -4.71; Al -3.16 3.03 -10.65; Al -8.99 0.62 -7.24; Al 2.61 -4.13 -10.61; Sc 9.80 0.83 6.31; Sc 1.19 -1.78 -11.61; Al -3.16 -4.04 -10.65; Al 6.89 0.58 -9.73; Al 4.01 0.84 11.23; Al -0.27 5.47 10.71; Al -0.28 0.71 -12.06; Sc -4.65 0.81 11.18; Al 8.36 0.84 8.82; Al 5.43 -1.57 10.82; Al 5.42 2.95 -10.61; Sc -7.55 0.57 -9.69; Al 2.63 0.62 -12.12; Al 4.01 -1.87 -11.61; Al 8.37 -1.77 -9.06; Al -3.25 0.71 -12.06; Al -6.13 -1.57 10.82; Sc -1.77 -1.75 -12.35; Al -6.14 2.95 -10.61; Al -8.99 0.87 8.81; Al -0.20 3.14 12.25; Sc -4.72 -1.78 -11.61; Sc 1.19 5.30 -11.61; Sc 1.12 -6.27 11.18; Al -0.20 -3.94 12.25; Al 2.58 3.18 12.25; Al -3.33 3.14 12.25; Al 2.58 -3.90 12.25; Sc 6.91 0.81 11.18; Al 5.40 0.62 -12.12; Al -3.33 -3.94 12.25; Al -7.55 0.84 11.23; Sc -1.77 5.33 -12.35; Sc 6.84 -1.78 -11.61; Al -6.16 0.62 -12.12; Al -0.28 -6.37 -12.06; Al 8.30 -1.61 10.71; Al 5.44 3.18 12.25; Sc 9.79 0.62 -9.69; Al -7.55 -1.87 -11.61; Al -6.12 3.18 12.25; Al -8.97 -1.58 10.82; Al -10.42 0.58 -9.73; Al 8.31 0.71 -12.06; Al 9.79 0.74 11.28; Al -8.93 0.62 -12.12"}, "run_times": ["relaxations with the learned potential PET-MAD, which propose the guest's sites, 3 runs (108 to 240 atoms): 119 to 484 s each on 16 vCPUs (AMD EPYC).", "r²SCAN relaxation, 19 runs (108 to 241 atoms): 79 to 634 s each on 8 vCPUs (AMD EPYC, Intel Xeon).", "r²SCAN single point, with a search for lower electronic states, in the DFT code, 3 runs (108 to 109 atoms): 247 to 416 s each on 8 vCPUs (AMD EPYC).", "PBEsol stresses of the perfect crystal, for its lattice, in the DFT code (4 atoms): 5 s on 16 vCPUs (AMD EPYC).", "PBEsol single point, with a search for lower electronic states, in the DFT code, 2 runs (108 to 109 atoms): 119 to 137 s each on 8 vCPUs (AMD EPYC).", "RPBE stresses of the perfect crystal, for its lattice, in the DFT code (4 atoms): 5 s on 16 vCPUs (AMD EPYC).", "RPBE single point, with a search for lower electronic states, in the DFT code, 2 runs (108 to 109 atoms): 141 to 166 s each on 8 vCPUs (AMD EPYC).", "r²SCAN single point, with a search for lower electronic states, in the DFT code, 9 runs (240 to 241 atoms): 57 to 151 s each on one H200.", "PBEsol single point, with a search for lower electronic states, in the DFT code, 4 runs (240 to 241 atoms): 30 to 58 s each on one H200.", "RPBE single point, with a search for lower electronic states, in the DFT code, 4 runs (240 to 241 atoms): 31 to 61 s each on one H200.", "r²SCAN relaxation, 5 runs (240 to 241 atoms): 31 to 52 s each on one H200."]}